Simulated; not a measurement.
{"formula": "La4PtTe3", "space_group": "Cmmm", "property": "orbital make-up of the electronic states", "method": {"name": "r²SCAN+rVV10, with Löwdin's projections of the states", "program": "our DFT code", "known_error": "In our tests on 61 crystals, our DFT code and VASP agreed within 0.05 eV on a centre and 1 point on a share nine times in ten, but another choice of orbitals often changes a share by 10 to 60% of itself, and typically moves a centre by 0.1 eV, or by 0.3 for an early metal's d and 0.7 for a metal's p."}, "notes": ["Our DFT code projects the states on free atoms' orbitals, made orthogonal by Löwdin's method, and our own script averages over energy, so counts and shares are approximate.", "A shell's centre is the mean energy of the middle 80% of its filled states, over all its element's atoms, and its marks are the means around their 10% and 90% points. Its count includes its share of the bonds, so a formally empty shell has one too.", "Energies are from the Fermi level, and states are counted down to −12 eV, or −17 for La 5d, Te 5s and Te 5p. A shell may have gaps between its marks, so its centre is a mean and needn't be a level. Weight in a distant band can pull a mark far out, and the centre too.", "Densities of states are of both spins, and are converged to about 5%, except beside narrow peaks and in dips. Those at the Fermi level are averaged over about 0.1 eV, so beside a steep edge they take in its tail.", "The rest of the states lies in shells that aren't named, such as most elements' outer s, or in no orbital, as between the atoms. Most metals' empty p shells aren't projected on, so their neighbours' counts and shares take in part of that weight.", "The d shell of La is wide enough to take in part of the neighbours' states, so its weight in the filled states and at the Fermi level can be too high.", "The f shell of La is empty in the free atom, so its count is mixed in from other states, and its weight in the filled states and at the Fermi level depends much on the projection.", "These states are calculated without spin–orbit coupling, which would split Pt 5d and Te 5p."], "values": {"filled_shells": {"La 5d": {"electrons_per_atom": 2.1, "centre_eV": -2.66, "lower_mark_eV": null, "upper_mark_eV": -0.2}, "La 4f": {"electrons_per_atom": 0.2, "centre_eV": -2.46, "lower_mark_eV": -4.0, "upper_mark_eV": -0.2}, "Pt 5d": {"electrons_per_atom": 8.9, "centre_eV": -3.48, "lower_mark_eV": -3.9, "upper_mark_eV": -3.0}, "Te 5s": {"electrons_per_atom": 1.6, "centre_eV": -11.87, "lower_mark_eV": -12.2, "upper_mark_eV": -11.6}, "Te 5p": {"electrons_per_atom": 4.4, "centre_eV": -3.6, "lower_mark_eV": -4.6, "upper_mark_eV": -2.7}}, "states_at_the_fermi_level_per_eV_per_atom": 0.65, "mean_states_per_eV_per_atom_in_ranges_from_the_fermi_level": {"−1.5 to 0 eV": 0.33, "−0.3 to 0 eV": 0.72, "0 to 0.3 eV": 0.75, "0 to 1.5 eV": 0.99}, "shares_at_the_fermi_level_percent": {"La 5d": 72, "La 4f": 8, "Te 5p": 5, "Pt 5d": 2, "the rest": 13}, "states_at_the_fermi_level_per_eV_per_atom_of_its_element": {"La 5d": 0.94, "La 4f": 0.1, "Pt 5d": 0.1, "Te 5s": 0.005, "Te 5p": 0.082}}, "structure": {"cell": {"a": 9.21, "b": 12.934, "c": 4.372}, "sites": [["La", "4g", 0.285, 0, 0], ["La", "4j", 0, 0.2552, 0.5], ["Pt", "2c", 0.5, 0, 0.5], ["Te", "2d", 0, 0, 0.5], ["Te", "4e", 0.25, 0.25, 0]], "relaxed_in": "r²SCAN+rVV10", "starting_structure": "a calculated one from the Alexandria database"}, "ground_state": {"method": "r²SCAN+rVV10", "program": "our DFT code", "energy_above_hull_meV_per_atom": 29, "magnetic_order": "none"}, "notes_on_the_results": {"notes": ["Part of La 5d lies far down, among the s bands, which pull its lower mark down to −6.7 eV, so that isn't given as a value.", "Within 1.5 eV of the Fermi level the density of states, per eV and atom and averaged over about 0.1 eV, is highest (3.00) at the upper end of that range. Unaveraged, it is under 0.002, as in a gap or a very light band, from about −2.17 to −0.97 eV."]}, "run_times": {"this_property": ["Our DFT code, r²SCAN+rVV10 single point with density of states (8 atoms, 200 k-points, 1,215-point k-mesh for the density of states): 29 s on 16 vCPUs (AMD EPYC)."]}}